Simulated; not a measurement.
{"material": "amorphous La₅₃Al₄₁Zr₆ oxide", "nominal_atomic_percent": {"Al": 16.21, "La": 20.95, "O": 60.47, "Zr": 2.37}, "how_its_cells_were_made": "The learned potential PET-MAD-S 1.6 cooled 6 melts of about 100 atoms (starting temperature 3200 to 4200 K) at 71 to 92 K/ps, with its pressure corrected to DFT's, to 45% of their starting temperature, and then to 300 K in a few ps. VASP, in r²SCAN+rVV10 without spin, then relaxed each glass's atoms and volume at 0 K. Springs kept the hot anions from pairing. So fast a quench leaves more disorder than a real glass has, and the composition may really crystallise or unmix.", "cells": 6, "density": {"method": "The volume that VASP's r²SCAN+rVV10 gave after the learned potential's quench.", "known_error": "It was 4% from the measured density (root mean square) in 45 oxide glasses and dense films.", "g_per_cm3": 5.21}, "thermal_conductivity": {"method": "Calculated by the harmonic theory of Allen and Feldman, in r²SCAN+rVV10 without spin, by our plane-wave PAW DFT code. That relaxed each cell's atoms again at its volume, to 0.003 eV/Å, and found its force constants by perturbation theory, at 500 eV and Γ. They were interpolated to 4×4×4 wavevectors, with the long-ranged forces of the Born charges. A mode's diffusivity sums its couplings to the others by the heat flux, and we gave that sum's delta function a Gaussian's standard deviation of 1 to 1.1 meV, which is four spacings of the lower half of the modes. The modes have Bose–Einstein statistics, and the structure is frozen at every temperature. Anharmonicity, the long free paths of sound waves, any electrons' heat and a film's interfaces are left out.", "known_error": "It usually reads low, and it failed its check on films. For about 55 bulk oxide glasses at room temperature, it gave a median 0.8 of the measured value, and 0.65 to 1.1 for eight in ten. About a quarter of those were measured as diffusivities, which we multiplied by our own heat capacities. For 19 oxide and nitride films the median was 0.8 too, but that range was 0.5 to 1.6, and it predicted the changes between one laboratory's films no better than assuming none. In–Zn and In–Ga–Zn oxides read 0.45 to 0.75, and no oxide of Hf or Zr could be checked. Other temperatures are nearly unchecked, and the cold values can be much lower still, as Si₃N₄'s was at 100 K.", "numerical_tests": "In tests on three to fourteen oxide cells each, other k-points, a higher cutoff or HSE06 moved the value at 300 K by under 2%. Twice the atoms moved Al₂O₃'s by 2%, and SiO₂'s by −1 ± 8%. VASP's force constants, with our own sum, agreed within 3% in two cells.", "cautions": ["Some of these results are doubtful; see the notes after them."], "at_300_k_w_per_m_k": 0.763, "its_standard_error_over_the_cells": 0.005, "by_cell_at_300_k_w_per_m_k": {"1": 0.776, "2": 0.766, "3": 0.767, "4": 0.769, "5": 0.761, "6": 0.738}, "thermal_diffusivity_at_300_k_mm2_per_s": 0.349, "by_temperature_w_per_m_k": {"100 K": 0.397, "150 K": 0.542, "200 K": 0.644, "250 K": 0.714, "300 K": 0.763, "400 K": 0.823, "500 K": 0.856, "600 K": 0.876}, "notes_on_the_results": {"cautions": ["In cells 3 and 6, some interpolated modes away from Γ are imaginary, and are left out."]}}, "minimum_thermal_conductivity": {"method": "Cahill and Pohl's formula, for comparison, with the speeds of sound from Voigt's averages of VASP's r²SCAN+rVV10 elastic constants. For those a learned potential proposed how the ions follow a strain.", "known_error": "For about 75 oxides and nitrides, the value at 300 K was a median 1.0 times the measured one, and 0.7 to 1.6 for eight in ten. Such cells' Young's moduli average about a fifth under the measured ones, so the speeds are probably a tenth low.", "longitudinal_and_transverse_speeds_km_per_s": [5.2, 2.64], "at_300_k_w_per_m_k": 0.88, "at_high_temperature_w_per_m_k": 0.98}, "thermodynamics": {"method": "Our harmonic sums over the same r²SCAN+rVV10 modes of our DFT code, at constant volume.", "known_error": "They weren't checked against measurements. They leave out anharmonicity, expansion, the glass transition and the configurational entropy.", "heat_capacity_j_per_g_k": {"100 K": 0.186, "150 K": 0.271, "200 K": 0.335, "250 K": 0.383, "300 K": 0.419, "400 K": 0.465, "500 K": 0.491, "600 K": 0.508}, "vibrational_entropy_at_300_k_j_per_k_and_mole_of_atoms": 21.0, "zero_point_energy_mev_per_atom": 67.1}, "vibrations": {"method": "Our sums over the same harmonic r²SCAN+rVV10 modes and Allen–Feldman diffusivities of our DFT code, with the cells pooled. A participation ratio is 1 where all atoms share a mode's energy equally.", "known_error": "They weren't checked against measurements. In four cells of various glasses, VASP's wavenumbers agreed within about 5 cm⁻¹ (root mean square). So small a cell describes the lowest band poorly, and overstates a localised mode's participation ratio.", "columns": ["per cent of the modes", "their mean diffusivity in mm²/s", "per cent of the conductivity at 300 K", "their mean participation ratio at Γ", "per cent of the infrared intensity at Γ, by the Born charges of every cell"], "by_wavenumber_per_cm": {"0 to 50": [2.3, 0.78, 6.8, 0.16, 0.5], "50 to 100": [9.0, 0.484, 16.1, 0.2, 1.5], "100 to 150": [9.9, 0.397, 14.3, 0.28, 4.4], "150 to 200": [9.3, 0.333, 11.0, 0.39, 8.1], "200 to 250": [8.6, 0.296, 8.7, 0.43, 8.3], "250 to 300": [8.3, 0.313, 8.5, 0.39, 9.1], "300 to 350": [7.9, 0.34, 8.3, 0.38, 10.2], "350 to 400": [7.2, 0.356, 7.4, 0.39, 8.8], "400 to 450": [6.3, 0.369, 6.3, 0.39, 7.0], "450 to 500": [5.0, 0.354, 4.4, 0.37, 4.6], "500 to 550": [4.2, 0.269, 2.6, 0.28, 4.3], "550 to 600": [3.3, 0.198, 1.3, 0.23, 3.4], "600 to 650": [3.0, 0.144, 0.8, 0.19, 4.0], "650 to 700": [3.5, 0.141, 0.8, 0.16, 5.8], "700 to 750": [4.0, 0.153, 0.9, 0.16, 7.0], "750 to 800": [3.7, 0.178, 0.9, 0.15, 6.2], "800 to 850": [2.7, 0.17, 0.5, 0.11, 3.8], "850 to 900": [1.4, 0.117, 0.2, 0.05, 2.0], "900 to 950": [0.2, 0.055, 0.0, 0.03, 0.6], "950 to 1000": [0.2, 0.05, 0.0, 0.02, 0.3]}}, "dielectric_response": {"method": "Perturbation theory in r²SCAN+rVV10 by our DFT code, on a shifted 2×2×2 mesh, with the ions' part from the harmonic modes at Γ. One soft mode can dominate that part in a cell, so these are medians over every cell.", "known_error": "These weren't themselves checked against measurements. In 356 oxide cells both constants were a median 2% above those of a method in VASP, whose static constant erred by about 25% against measured oxides. That one was 1.6 to 1.8 times too high for five of nine films with much La or Zr, and only 0.4 to 0.6 of the four highest measured constants, those of Nb₂O₅, SrTa₂O₆, LaLuO₃ and a bismuth borate.", "electronic_dielectric_constant": 3.72, "static_dielectric_constant": 21.9, "mean_born_charges_e": {"Al": 2.68, "La": 4.04, "O": -2.29, "Zr": 4.71}}, "run_times": ["r²SCAN+rVV10 relaxation, perturbation theory with a field and Allen–Feldman sums in our DFT code, 6 runs (99 to 101 atoms): 549 to 841 s each on 16 vCPUs (AMD EPYC, Intel Xeon)."]}